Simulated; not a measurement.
{"material": "amorphous Ti₇₃Pb₂₇ oxide", "nominal_atomic_percent": {"O": 63.37, "Pb": 9.89, "Ti": 26.74}, "how_its_cells_were_made": "The learned potential PET-MAD-S 1.6 cooled 6 melts of about 101 atoms (starting temperature 3100 to 3800 K) at 69 to 83 K/ps, with its pressure corrected to DFT's, to 45% of their starting temperature, and then to 300 K in a few ps. VASP, in r²SCAN+rVV10 without spin, then relaxed each glass's atoms and volume at 0 K. Springs kept the hot anions from pairing. So fast a quench leaves more disorder than a real glass has, and the composition may really crystallise or unmix.", "cell": "Number 3 of 6. One cell's values scatter about the glass's.", "atoms_in_the_cell": {"O": 64, "Pb": 10, "Ti": 27}, "structure": {"method": "A learned potential's quench, last relaxed in r²SCAN+rVV10 by our DFT code.", "cubic_cell_side_angstrom": 11.061, "positions_angstrom": {"O": [[3.21, 7.03, 1.31], [2.58, 3.86, 5.72], [6.7, 3.06, 0.23], [2.44, 4.33, 10.65], [0.9, 2.6, 9.75], [3.38, 0.05, 6.41], [7.21, 4.18, 2.45], [1.2, 10.3, 4.69], [9.25, 2.1, 0.89], [8.4, 5.77, 4.48], [0.46, 5.57, 5.65], [8.56, 1.83, 3.26], [0.75, 8.49, 2.9], [0.75, 6.05, 0.41], [0.54, 3.22, 1.23], [4.69, 4.63, 0.88], [9.09, 5.68, 7.67], [5.43, 5.5, 6.07], [2.45, 7.0, 9.55], [4.45, 8.52, 5.92], [4.89, 10.46, 1.3], [6.46, 0.15, 4.28], [2.56, 10.55, 9.66], [1.96, 9.3, 7.22], [9.24, 9.79, 2.5], [10.93, 0.67, 2.96], [0.37, 0.11, 7.93], [3.36, 1.48, 4.24], [5.28, 1.76, 2.31], [7.48, 7.49, 9.04], [9.17, 10.81, 5.05], [9.55, 4.26, 2.28], [3.4, 1.53, 10.98], [4.93, 2.59, 6.41], [0.39, 7.33, 7.85], [9.54, 4.26, 10.38], [6.98, 4.68, 8.84], [10.68, 9.14, 9.48], [7.22, 3.17, 5.06], [4.6, 3.51, 9.35], [9.58, 9.0, 6.89], [6.78, 9.54, 6.52], [7.46, 5.52, 0.12], [2.14, 7.65, 5.11], [7.99, 1.13, 6.71], [6.71, 8.32, 3.91], [7.85, 9.04, 0.29], [10.03, 3.29, 4.58], [4.69, 8.99, 10.32], [10.96, 3.57, 7.15], [4.11, 9.96, 3.97], [10.03, 8.07, 4.51], [9.66, 7.05, 10.2], [8.3, 10.33, 8.83], [5.36, 0.36, 9.3], [2.8, 1.86, 8.03], [2.39, 0.31, 2.23], [4.96, 6.25, 10.06], [1.07, 2.8, 3.58], [0.48, 5.3, 9.11], [1.01, 5.97, 3.02], [1.26, 1.68, 5.76], [4.77, 4.08, 3.63], [1.08, 8.52, 0.25]], "Pb": [[2.42, 4.18, 2.42], [5.5, 8.19, 1.14], [8.54, 7.55, 2.62], [3.13, 6.04, 6.58], [10.13, 1.98, 8.55], [7.54, 6.86, 6.25], [5.22, 7.97, 8.5], [7.73, 0.35, 1.49], [6.36, 2.13, 8.3], [0.9, 10.82, 0.32]], "Ti": [[1.41, 7.36, 1.63], [5.87, 4.54, 10.31], [2.2, 0.02, 7.95], [3.29, 6.02, 10.77], [10.35, 9.9, 3.88], [1.5, 0.88, 3.89], [8.35, 5.78, 9.58], [8.48, 4.12, 3.92], [5.59, 3.51, 2.01], [8.29, 10.36, 7.0], [0.44, 4.15, 10.69], [2.96, 2.69, 9.75], [5.52, 3.92, 5.26], [8.41, 3.76, 0.81], [3.19, 2.0, 6.05], [0.56, 7.08, 4.38], [4.3, 10.83, 10.51], [10.83, 5.51, 7.44], [5.8, 9.47, 4.87], [0.07, 9.18, 7.73], [8.65, 8.74, 9.83], [10.43, 2.54, 2.59], [4.15, 0.36, 2.75], [0.68, 3.46, 5.46], [2.91, 9.4, 5.51], [7.86, 1.17, 4.8], [0.52, 7.26, 9.88]]}}, "density": {"method": "The volume that VASP's r²SCAN+rVV10 gave after the learned potential's quench.", "known_error": "It was 4% from the measured density (root mean square) in 45 oxide glasses and dense films.", "g_per_cm3": 5.38}, "thermal_conductivity": {"method": "Calculated by the harmonic theory of Allen and Feldman, in r²SCAN+rVV10 without spin, by our plane-wave PAW DFT code. That relaxed the cell's atoms again at its volume, to 0.003 eV/Å, and found its force constants by perturbation theory, at 500 eV and Γ. They were interpolated to 4×4×4 wavevectors, with the long-ranged forces of the Born charges. A mode's diffusivity sums its couplings to the others by the heat flux, and we gave that sum's delta function a Gaussian's standard deviation of 1.1 meV, which is four spacings of the lower half of the modes. The modes have Bose–Einstein statistics, and the structure is frozen at every temperature. Anharmonicity, the long free paths of sound waves, any electrons' heat and a film's interfaces are left out.", "known_error": "It usually reads low, and it failed its check on films. For about 55 bulk oxide glasses at room temperature, it gave a median 0.8 of the measured value, and 0.65 to 1.1 for eight in ten. About a quarter of those were measured as diffusivities, which we multiplied by our own heat capacities. For 19 oxide and nitride films the median was 0.8 too, but that range was 0.5 to 1.6, and it predicted the changes between one laboratory's films no better than assuming none. In–Zn and In–Ga–Zn oxides read 0.45 to 0.75, and no oxide of Hf or Zr could be checked. Other temperatures are nearly unchecked, and the cold values can be much lower still, as Si₃N₄'s was at 100 K.", "cautions": ["Some of these results are doubtful; see the notes after them."], "at_300_k_w_per_m_k": 0.818, "along_x_y_and_z_at_300_k_w_per_m_k": [0.864, 0.753, 0.836], "by_temperature_w_per_m_k": {"100 K": 0.377, "150 K": 0.543, "200 K": 0.666, "250 K": 0.754, "300 K": 0.818, "400 K": 0.898, "500 K": 0.943, "600 K": 0.97}, "notes_on_the_results": {"cautions": ["In this cell, some interpolated modes away from Γ are imaginary, and are left out."]}}, "dielectric_response": {"method": "Perturbation theory in r²SCAN+rVV10 by our DFT code, on a shifted 2×2×2 mesh, with the ions' part from the harmonic modes at Γ. One soft mode can dominate that part in a cell.", "known_error": "These weren't themselves checked against measurements. In 356 oxide cells both constants were a median 2% above those of a method in VASP, whose static constant erred by about 25% against measured oxides. That one was 1.6 to 1.8 times too high for five of nine films with much La or Zr, and only 0.4 to 0.6 of the four highest measured constants, those of Nb₂O₅, SrTa₂O₆, LaLuO₃ and a bismuth borate.", "electronic_dielectric_constant": 5.24, "static_dielectric_constant": 31.1, "mean_born_charges_e": {"O": -2.64, "Pb": 3.36, "Ti": 5.01}}, "run_times": ["r²SCAN+rVV10 relaxation, perturbation theory with a field and Allen–Feldman sums in our DFT code (101 atoms): 621 s on 16 vCPUs (AMD EPYC)."]}